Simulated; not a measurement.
{"formula": "CuC4N2H4Cl2", "space_group": "C2/m", "property": "magnetic ground state among collinear orders", "method": {"name": "r²SCAN+rVV10", "program": "dft", "known_error": "On insulators without a U in our tests, it told rightly whether a magnet has a net moment or is an antiferromagnet in 124 of 135, missed measured ordered moments by 0.4 μB on average, and gave an order to 9 of 22 that really have none. Its competing phases and elements may have used one too. Put on one zero, their energies agreed within 0.13 meV per atom in nine of ten, but about one magnetic run in fifty ended in another state."}, "notes": ["The moments are spins alone, and a site's is that within a sphere whose radius is about 0.4 of its atom's shortest bond.", "r²SCAN binds monovalent Cu in halides too weakly against divalent Cu and the metal, by 0.3 to 0.5 eV for each Cu atom in our tests against measurement. So it makes the real CuCl, CuBr and CuI unstable, and halides with less Cu too stable.", "Without a U, the gap in r²SCAN+rVV10 of a compound with moments on an open d shell can be several times too narrow."], "caution": "Some of these results are doubtful; see the notes after them.", "values": {"magnetic_order": "antiferromagnetic", "kind_of_order_is_decided_in_this_method": true, "net_moment_μB_per_formula_unit": 0.0, "site_moments_μB": {"Cu": [0.6, -0.6], "N": [0.06, -0.06], "Cl": [0.09, -0.09]}, "list_of_orders": [{"order": "the ground state's order (spins opposed in all of the Cu–Cu pairs at 3.65 Å, all at 6.79 Å and half at 6.82 Å)", "energy_meV_per_magnetic_atom": -5.8}, {"order": "spins opposed in all of the Cu–Cu pairs at 3.65 Å, none at 6.79 Å and all at 6.82 Å", "energy_meV_per_magnetic_atom": -4.0}, {"order": "spins opposed in all of the Cu–Cu pairs at 3.65 Å, none at 6.79 Å and none at 6.82 Å", "energy_meV_per_magnetic_atom": -3.7}, {"order": "spins opposed in none of the Cu–Cu pairs at 3.65 Å, all at 6.79 Å and half at 6.82 Å", "energy_meV_per_magnetic_atom": -2.3}, {"order": "parallel spins", "energy_meV_per_magnetic_atom": 0}]}, "structure": {"cell": {"a": 11.844, "b": 6.785, "c": 3.653, "beta": 96.85}, "sites": [["Cu", "2a", 0, 0, 0], ["C", "8j", 0.0922, 0.3979, 0.9353], ["N", "4g", 0, 0.2964, 0], ["H", "8j", 0.1664, 0.316, 0.8782], ["Cl", "4i", 0.1523, 0, 0.4487]], "relaxed_in": "r²SCAN+rVV10", "starting_structure": "a measured one from the Crystallography Open Database"}, "ground_state": {"method": "r²SCAN+rVV10", "program": "dft", "energy_above_hull_meV_per_atom": 218}, "notes_on_the_results": {"notes": ["By their coarse meshes of k-points, the list's energies can be several meV off.", "Spins are opposed in all of the Cu–Cu pairs at 3.65 Å. The spins form alternating (1 1 −1) layers, 3.2 Å apart.", "This is the lowest state found from eight collinear starts. The list's distances and energies, per Cu, are from rougher runs with fewer k-points, on the structure relaxed from parallel spins. With the two compared states relaxed and with the full k-points, this state lies 5.8 meV per Cu below parallel spins. The list leaves out further states, from −1.8 up."]}}